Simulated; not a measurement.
{"material": "amorphous SiO₂/largely crystalline HfO₂ with an oxide layer of 75% Ba and 25% Ge", "family": "dipole layers between amorphous silica and largely crystalline hafnia", "design": {"dopant": "Ba", "codopant": "Ge", "share": 25}, "added_cations_1e14_per_cm2": {"Ba": 5.44, "Ge": 1.81}, "method": "Learned potentials made this structure. NEP89 quenched the two films, and PET-MAD relaxed them, and then, with every mass set to 25 u, melted the middle of the stack at 5000 K, held it at 3200 K for 4.5 ps, cooled it to 1400 K in 9 ps and then to 100 K, and relaxed it. r²SCAN at 500 eV (PAW, Γ point, dipole correction) then relaxed it for up to 12 steps, towards 0.12 eV/Å. Atoms tagged 0 stayed where the potentials put them, and those tagged 2 moved as one body. The undoped stacks' and crystalline oxides' values were calculated beforehand in the DFT code, with the same PAW files. A threshold shift is the vacuum step of a blank, which is the same stack with a layer of HfO₂, less this stack's.", "check_against_measurements": "This method missed its check: for six elements, differences between mean shifts were 0.32 V off, where 0.25 was allowed and predicting no change gives 0.44. That supports a large change's direction, and not its size. The other quantities are unchecked. No measured shift was compared for Ba. No measured shift was compared for Ge.", "limits": "There is no silicon channel, gate metal or fixed charge, and the layer was put at the interface by hand. The potentials have no explicit long-range electrostatics. PET-MAD's energies favour large dipoles more than r²SCAN's do, so it probably exaggerates differences between layers. The slab's free faces can set its gap. The melt's height is fixed by an assumed volume for each oxide, which the added thickness mostly repeats.", "note": "This is one small glass. Its step scatters from glass to glass by 0.6 to 1.2 V, depending on the layer, so only the mean of many is a prediction. A state's shares are as the DFT code divides it among the atoms, and another division would give other shares.", "zero_of_the_shifts": "The blank only adds HfO₂ to HfO₂, which should shift nothing, yet its vacuum step lies 0.26 ± 0.05 V from that of the stack with no layer, for an unknown cause. So the zero of these shifts is unsure by about that much, and those from the blank were mostly more negative than the measured ones.", "threshold_shift_of_all_cells_V": {"mean": -1.152, "standard_error": 0.093, "cells": 126, "mean_from_the_stack_with_no_layer": -0.889}, "r2SCAN": {"vacuum_step_hafnia_less_silica_eV": -0.093, "slab_gap_eV": 3.587, "highest_filled_state_shares": {"Si": 0.04, "O": 0.95, "Hf": 0.0, "Ba": 0.02, "Ge": 0.0}, "lowest_empty_state_shares": {"Si": 0.07, "O": 0.64, "Hf": 0.07, "Ba": 0.09, "Ge": 0.12}, "threshold_shift_V": -0.303, "largest_force_left_eV_per_angstrom": 0.088, "dopants": {"Ba": {"effective_coordination_number": 5.97, "oxygen_bond_angstrom": 2.719, "share_of_its_oxygens_on_Si": 0.53, "share_of_its_oxygens_on_Hf": 0.53}, "Ge": {"effective_coordination_number": 3.95, "oxygen_bond_angstrom": 1.751, "share_of_its_oxygens_on_Si": 0.5, "share_of_its_oxygens_on_Hf": 0.5}}, "Si_O_Si_bridges": 42, "oxygens_on_one_Si": 12, "O_O_bonds": 0}, "structure_from_the_learned_potentials": {"cell_angstrom": [10.5, 10.5, 31.0], "elements": "Si O O Si Si Si Si O O Si Si O Si O O O O O O Si O O Si O O O O Si O Si O Si O O O O O O Si O O O Si O Si O Si Si O Si O Si Si O O Si O O O O O O O Si O Si O O O O O O O O O O Hf O O O O O O Hf Hf O Hf Hf Hf Hf O Hf O O Hf Hf Hf O O O O O O Hf Hf O O O O O O O Hf O O Hf O O O O O Hf O Hf O O O O O O O Hf O Hf O Hf Hf O O O Hf O Hf Hf O O O Ba Ge Ba Ba Ba Ba O Ge O Ba O O O O O", "tags": "111001111100101010001101100110101000101010111000011100101001101101110101111211211211111112111211211121221121112122111221211122121221121121112211111111111111111111", "positions_angstrom": [[8.644, 2.252, 14.475], [4.652, 5.144, 10.719], [3.633, 7.584, 11.297], [3.596, 3.694, 6.843], [5.059, 10.08, 8.663], [8.594, 9.885, 13.929], [3.551, 5.995, 11.616], [8.617, 8.282, 10.799], [7.23, 9.948, 19.137], [4.364, 5.988, 14.701], [6.963, 6.134, 8.43], [6.933, 4.547, 8.721], [9.556, 9.541, 11.18], [4.485, 0.013, 5.452], [5.148, 4.574, 14.865], [4.47, 0.942, 7.967], [2.017, 1.07, 13.383], [0.477, 1.61, 8.11], [4.698, 9.013, 7.515], [1.615, 8.083, 7.302], [6.041, 8.696, 11.652], [10.168, 5.913, 9.542], [4.222, 6.594, 6.796], [0.956, 2.906, 11.801], [7.994, 3.588, 11.085], [10.227, 4.294, 7.452], [6.672, 10.283, 8.829], [4.461, 8.977, 11.425], [3.655, 0.091, 15.24], [5.058, 1.201, 6.449], [7.393, 6.679, 12.506], [3.952, 9.093, 6.051], [9.946, 10.475, 9.947], [4.401, 7.62, 5.515], [2.312, 8.982, 6.093], [0.42, 6.954, 7.229], [0.219, 6.982, 13.704], [8.428, 6.353, 7.728], [4.519, 3.708, 9.897], [5.656, 6.439, 7.538], [8.644, 10.256, 12.35], [4.059, 3.789, 8.39], [2.96, 10.307, 13.838], [3.4, 2.956, 10.845], [7.337, 3.298, 9.696], [4.502, 2.638, 5.999], [7.608, 0.792, 7.93], [0.862, 3.185, 7.927], [8.03, 2.126, 8.802], [7.183, 7.652, 11.181], [8.815, 2.86, 15.986], [1.942, 3.693, 10.826], [9.959, 5.845, 7.968], [2.048, 3.235, 6.827], [0.4, 8.987, 11.906], [10.395, 0.1, 8.364], [6.735, 6.902, 9.848], [1.39, 3.783, 9.354], [3.802, 5.15, 6.194], [4.312, 9.786, 10.045], [4.003, 9.992, 12.608], [8.996, 0.065, 7.501], [2.047, 8.948, 13.988], [1.101, 2.436, 13.39], [0.916, 9.347, 8.103], [0.58, 8.487, 13.448], [5.793, 2.748, 10.115], [5.439, 7.233, 14.635], [6.688, 1.162, 6.614], [2.136, 5.258, 11.301], [2.917, 7.122, 7.711], [7.602, 8.715, 14.452], [3.969, 2.277, 21.505], [1.3, 8.109, 21.019], [6.743, 8.453, 21.37], [6.93, 0.292, 25.548], [6.728, 3.946, 16.051], [9.965, 3.7, 18.063], [8.86, 6.069, 23.907], [10.037, 2.296, 20.421], [4.581, 10.037, 19.275], [10.124, 4.028, 23.166], [5.914, 2.224, 15.958], [6.045, 10.364, 20.686], [1.103, 3.931, 19.254], [7.332, 3.818, 18.03], [3.227, 1.123, 19.881], [5.885, 6.392, 20.703], [0.383, 2.4, 22.237], [5.457, 5.869, 24.417], [9.259, 7.56, 21.687], [5.731, 2.368, 22.643], [3.825, 7.569, 22.004], [3.77, 9.46, 24.375], [3.255, 8.542, 20.288], [0.026, 5.951, 22.538], [7.796, 7.647, 23.201], [1.536, 0.802, 21.395], [2.031, 10.055, 19.27], [8.044, 0.726, 14.655], [6.842, 4.87, 25.391], [1.651, 3.59, 21.101], [0.562, 7.57, 23.671], [5.69, 9.911, 24.357], [0.672, 7.113, 19.318], [9.851, 6.297, 18.01], [7.604, 2.735, 23.458], [6.392, 6.178, 22.651], [6.329, 1.894, 20.663], [2.191, 7.688, 18.133], [2.182, 2.532, 23.292], [3.964, 10.196, 21.537], [2.934, 0.604, 23.12], [6.255, 7.939, 24.527], [0.848, 1.745, 16.117], [8.414, 8.584, 19.885], [2.156, 5.7, 19.648], [6.575, 0.324, 22.74], [4.816, 4.156, 23.394], [9.376, 10.089, 20.996], [3.703, 6.6, 24.919], [3.155, 4.16, 22.218], [4.437, 2.125, 18.624], [0.175, 0.483, 19.715], [8.738, 9.326, 23.819], [10.082, 0.86, 23.262], [10.166, 5.376, 20.43], [9.094, 2.456, 25.497], [7.47, 6.862, 19.305], [2.03, 5.695, 22.885], [4.65, 1.346, 23.944], [8.574, 5.099, 19.063], [5.022, 4.733, 17.712], [8.372, 0.984, 24.378], [2.066, 4.506, 17.52], [10.404, 9.312, 22.603], [8.496, 4.111, 24.592], [9.628, 0.759, 17.976], [7.076, 4.7, 20.436], [4.559, 4.738, 20.623], [2.653, 7.728, 23.675], [1.648, 9.659, 23.423], [5.685, 3.517, 19.32], [3.41, 5.965, 17.986], [10.106, 8.847, 18.857], [1.715, 3.639, 14.204], [1.685, 2.023, 18.848], [9.722, 5.296, 11.753], [10.049, 2.194, 17.127], [3.285, 2.711, 16.215], [1.271, 9.664, 16.684], [5.906, 10.372, 16.855], [0.326, 5.355, 15.688], [10.096, 9.47, 14.389], [7.137, 7.008, 14.254], [3.322, 6.283, 15.886], [5.584, 2.615, 12.82], [7.805, 5.814, 15.291], [10.007, 2.147, 13.655], [7.564, 3.325, 14.008], [4.54, 7.22, 19.365], [3.755, 5.848, 13.197]]}, "structure_after_r2SCAN": {"cell_angstrom": [10.5, 10.5, 31.0], "elements": "Si O O Si Si Si Si O O Si Si O Si O O O O O O Si O O Si O O O O Si O Si O Si O O O O O O Si O O O Si O Si O Si Si O Si O Si Si O O Si O O O O O O O Si O Si O O O O O O O O O O Hf O O O O O O Hf Hf O Hf Hf Hf Hf O Hf O O Hf Hf Hf O O O O O O Hf Hf O O O O O O O Hf O O Hf O O O O O Hf O Hf O O O O O O O Hf O Hf O Hf Hf O O O Hf O Hf Hf O O O Ba Ge Ba Ba Ba Ba O Ge O Ba O O O O O", "tags": "111001111100101010001101100110101000101010111000011100101001101101110101111211211211111112111211211121221121112122111221211122121221121121112211111111111111111111", "positions_angstrom": [[8.976, 2.291, 14.575], [4.764, 5.095, 10.709], [3.807, 7.554, 11.36], [3.596, 3.694, 6.843], [5.059, 10.08, 8.663], [8.824, 9.939, 13.977], [3.688, 5.961, 11.627], [8.761, 8.32, 10.764], [7.828, 9.981, 19.184], [4.634, 6.001, 14.65], [6.963, 6.134, 8.43], [6.933, 4.547, 8.721], [9.697, 9.563, 11.202], [4.485, 0.013, 5.452], [5.512, 4.654, 14.855], [4.47, 0.942, 7.967], [2.324, 1.126, 13.359], [0.477, 1.61, 8.11], [4.698, 9.013, 7.515], [1.615, 8.083, 7.302], [6.208, 8.74, 11.592], [10.15, 5.891, 9.545], [4.222, 6.594, 6.796], [1.072, 2.953, 11.854], [7.984, 3.637, 11.083], [10.227, 4.294, 7.452], [6.672, 10.283, 8.829], [4.615, 8.965, 11.43], [3.936, 0.113, 15.241], [5.058, 1.201, 6.449], [7.593, 6.736, 12.491], [3.952, 9.093, 6.051], [10.014, 10.513, 9.957], [4.401, 7.62, 5.515], [2.312, 8.982, 6.093], [0.42, 6.954, 7.229], [0.488, 7.004, 13.682], [8.428, 6.353, 7.728], [4.564, 3.669, 9.882], [5.656, 6.439, 7.538], [8.818, 10.282, 12.39], [4.059, 3.789, 8.39], [3.222, 10.345, 13.843], [3.438, 2.93, 10.803], [7.35, 3.303, 9.684], [4.502, 2.638, 5.999], [7.608, 0.792, 7.93], [0.862, 3.185, 7.927], [8.03, 2.126, 8.802], [7.337, 7.68, 11.152], [9.218, 2.89, 16.074], [2.012, 3.704, 10.808], [9.959, 5.845, 7.968], [2.048, 3.235, 6.827], [0.559, 9.026, 11.903], [10.395, 0.1, 8.364], [6.821, 6.907, 9.851], [1.39, 3.783, 9.354], [3.802, 5.15, 6.194], [4.341, 9.739, 10.042], [4.225, 9.987, 12.611], [8.996, 0.065, 7.501], [2.26, 9.012, 13.981], [1.369, 2.454, 13.423], [0.916, 9.347, 8.103], [0.8, 8.524, 13.443], [5.833, 2.704, 10.074], [5.632, 7.29, 14.478], [6.688, 1.162, 6.614], [2.256, 5.272, 11.266], [2.917, 7.122, 7.711], [7.797, 8.795, 14.485], [4.633, 2.302, 21.561], [1.953, 8.148, 21.055], [7.392, 8.544, 21.437], [7.607, 0.358, 25.587], [7.076, 4.104, 16.151], [10.502, 3.753, 18.106], [9.537, 6.134, 23.947], [10.692, 2.392, 20.464], [5.2, 10.108, 19.317], [10.801, 4.094, 23.206], [6.342, 2.353, 15.985], [6.677, 10.428, 20.742], [1.667, 3.943, 19.305], [7.859, 3.925, 18.087], [3.844, 1.18, 19.918], [6.454, 6.466, 20.772], [1.049, 2.468, 22.283], [6.135, 5.934, 24.456], [9.926, 7.626, 21.729], [6.406, 2.444, 22.688], [4.527, 7.605, 22.012], [4.448, 9.526, 24.415], [3.889, 8.595, 20.307], [0.693, 6.021, 22.59], [8.474, 7.712, 23.241], [2.178, 0.862, 21.43], [2.651, 10.102, 19.299], [8.33, 0.776, 14.749], [7.519, 4.936, 25.43], [2.337, 3.633, 21.119], [1.239, 7.635, 23.711], [6.367, 9.977, 24.396], [1.262, 7.156, 19.367], [10.389, 6.373, 18.084], [8.281, 2.801, 23.497], [7.06, 6.251, 22.687], [6.969, 1.962, 20.68], [2.735, 7.722, 18.132], [2.859, 2.597, 23.332], [4.605, 10.231, 21.573], [3.611, 0.669, 23.159], [6.933, 8.005, 24.567], [1.28, 1.761, 16.164], [9.024, 8.645, 19.946], [2.737, 5.734, 19.656], [7.253, 0.39, 22.779], [5.493, 4.221, 23.433], [10.016, 10.153, 21.043], [4.381, 6.666, 24.959], [3.803, 4.202, 22.29], [5.027, 2.195, 18.646], [0.8, 0.546, 19.749], [9.416, 9.392, 23.858], [10.76, 0.926, 23.302], [10.774, 5.417, 20.486], [9.772, 2.521, 25.536], [8.065, 6.908, 19.426], [2.708, 5.76, 22.924], [5.328, 1.412, 23.983], [9.146, 5.142, 19.156], [5.569, 4.791, 17.661], [9.049, 1.05, 24.417], [2.594, 4.522, 17.557], [11.079, 9.387, 22.646], [9.174, 4.177, 24.632], [10.145, 0.833, 18.085], [7.652, 4.74, 20.519], [5.15, 4.793, 20.649], [3.331, 7.793, 23.714], [2.326, 9.724, 23.463], [6.274, 3.57, 19.384], [3.928, 6.002, 17.984], [10.717, 8.909, 18.919], [1.996, 3.664, 14.218], [2.287, 2.052, 18.876], [9.843, 5.285, 11.815], [10.491, 2.25, 17.169], [3.702, 2.706, 16.217], [1.661, 9.688, 16.702], [6.373, 10.522, 16.918], [0.826, 5.442, 15.734], [10.317, 9.476, 14.408], [7.354, 7.094, 14.246], [3.648, 6.296, 15.878], [5.973, 2.921, 12.801], [8.044, 5.951, 15.327], [10.325, 2.047, 13.759], [8.004, 3.43, 14.043], [5.119, 7.256, 19.364], [3.943, 5.727, 13.192]]}, "run_times": ["melt and quench of 2 cells with the learned potential PET-MAD, 64 runs (162 atoms): 2,371 to 5,927 s each on 4 vCPUs (AMD EPYC, Intel Xeon).", "r²SCAN relaxation, 126 runs (162 atoms): 121 to 983 s each on 16 vCPUs (AMD EPYC, Intel Xeon).", "HSE06 single point, 4 runs (162 atoms): 377 to 1,024 s each on 16 vCPUs (AMD EPYC, Intel Xeon).", "r²SCAN relaxation (162 atoms): 635 s on 16 vCPUs (AMD EPYC)."]}